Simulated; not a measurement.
{"defect": "O in place of N", "passivant": "H", "place": "4.1 Å into the GaN from interface 1, the Ga face, (0001), of GaN under Al₂O₃", "stack": "Al₂O₃ on GaN(0001)", "series": ["H beside an impurity on one N site of GaN (at N93) in a stack of Al₂O₃ on GaN(0001), by the impurity", "H beside O on the N site of GaN in a stack of Al₂O₃ on GaN(0001), by its depth at interface 1, the Ga face, (0001), of GaN under Al₂O₃"], "model": "The clean cell has 285 atoms and is 11.5 × 11.5 Å in the plane. It repeats 13 Å of GaN and 11 Å of amorphous Al₂O₃, with no vacuum. The cell is a periodic stack of 13 Å of GaN(0001), at its own r²SCAN lattice in the plane, and 11 Å of amorphous Al₂O₃, of about 3.2 g/cm³. The channel's two faces have 14 Ga–O, 12 N–Al, 3 N–H and 1 Ga–H bonds. The film has just enough oxygen to close every shell. The learned potentials NEP89 and PET-MAD melted the film and cooled it over about 110 ps, with restraints that kept the faces' chosen bonds, the layers and a small dipole, and hindered its crystallising. It was chosen from several such quenches for a clean gap and a weak field in the channel, in r²SCAN. r²SCAN made and undid 24 defects in it, to let it settle, and relaxed its atoms and its period. A real interface has many local structures, and this is only one model. The disorder of so small a cell leaves a built-in field of about 0.9 V/nm in the film, in HSE06, which shifts its levels with depth. The Al₂O₃ has partly ordered, following the crystal, with its O in five planes, so it is no true glass, though its band edges are taken as the glass's.", "method": "Plane-wave PAW DFT in our DFT code, with waves that fade out about a cutoff of 510 eV and end at 561, the one k-point (¼, ¼, ¼) and 0.01 eV of Gaussian smearing. The meta-GGA r²SCAN and the screened hybrid HSE06 each relaxed all the atoms, at a fixed lattice. The learned potential PET-MAD, which knows no charge, relaxed 52 starts of the bare defect and 88 with the passivant, and proposed their forms. Rough neutral single points, and then the relaxed states' orbitals, suggested which charges could be stable with the Fermi level between about -0.3 and 3.5 eV on HSE06's scale below. No charge past ±4 was tried, nor past ±2 in a cell that differs from the clean one only by an O atom or an added H. r²SCAN relaxed the likeliest forms, and any that were built by rule, with the charge +1, 0 or −1 when bare and +2, +1 or 0 with the passivant. In each charge that the bare defect or the passivated one held, it also relaxed any new form among the lowest two that another learned potential found from those forms and 32 or more distortions. For the bare and the passivated defect that search had two rounds, whose starts and forms are counted together, repeats included. The second had more and other distortions, and handed up to twice as many forms to r²SCAN. Since the first binding energies suggested that the two cells had settled differently, each was then also started from the other's stable states, with the passivant taken out or put in as ions. HSE06 relaxed the lowest of them, and further starts. Each charge's lowest state was then solved again with a free spin and a search for lower electronic states. A charge counts only if it stays at the defect, and its periodic images are removed by this study's own solution of Komsa and Pasquarello's model for layered dielectrics. The single points are only of the charges that HSE06 holds. So small a cell can't show a shallow level. A layer's band edges are calculated apart, in the same functional on a k-mesh, and lined up by the potential at its inner atoms. They are the bulk material's, and lack a thin layer's confinement, though a monolayer's are those of the lone sheet. A crystal's have r²SCAN's shift from spin–orbit coupling, which nothing else has, and a glass's lie in the tails of its bands. No energy has vibrations or temperature.", "known_errors": "Against 10 measured activation energies of H₂'s reaction with dangling bonds and of the H's loss, with zero-point terms, HSE06 was 0.35 eV off on average (16% of their size). That missed our marks, but beat predicting no change between like cases. The others' mean misses were: HISS 0.36 eV (17%), r²SCAN 0.39 eV (18%). At the Si and Ge of a channel, its barriers counted from H₂ in the gas were on average 0.33 eV too low (21%), and its energies to free an H atom 0.48 eV too high (18%). Some of the measured barriers count from H₂ dissolved in the oxide, which could move that first error by 0.1 eV (6%) either way. Those are all in Si, SiGe, SiC or SiO₂, and no other material's, passivant's or step's energy was checked. r²SCAN's anharmonic X–H stretches were on average 2.6% from 12 measured ones, some of them on free surfaces. That failed our check, as it did no better between like cases than predicting no change. Against 10 measured levels of dangling bonds at Si and SiC under SiO₂, HSE06 was 0.58 eV off on average (28% of the gap). That failed our check, as it did no better between like cases than predicting no change. On Si its +1/0 levels were on average 0.31 eV too low (28%), and its 0/−1 levels 0.13 eV too high (12%). On SiC those of a C adatom over a second-layer C, which may not be the measured centre, were 2.01 eV too high (62%). On the hollow site, which was tried afterwards, its +1/0 level was 0.43 eV too low (13%), and its 0/−1 level 0.92 eV too high (28%). Against 46 measured levels of main-group defects in bulk crystals, placed in the middle of such stacks' channels, HSE06 gave a value for 43, and was 0.13 eV off on average (7% of the gap). That missed our marks, but beat predicting no change between like cases. Against 24 measured levels of transition metals placed likewise, HSE06 was 0.18 eV off on average (13% of the gap). That passed our check. Against 9 measured levels in insulators, which are less surely assigned, HSE06 gave a value for 7, and was 0.54 eV off on average (8% of the insulator's calculated gap), mostly too low. That missed our marks, but beat predicting no change between like cases. Against 36 measured valence offsets at insulators, HSE06 was 0.73 eV off on average (36% of their size), mostly too low. That missed our marks, but beat predicting no change between like cases. HSE06's isotropic hyperfine couplings were a median of 22% from 9 measured ones. That missed our marks, but beat predicting no change between like cases. This stack's HSE06 barrier for holes from GaN into amorphous Al₂O₃, at its (0001) face, is 0.65 eV (60%) under the median of 5 laboratories' measurements, which span 1.4 eV. This stack's HSE06 barrier for holes from GaN into amorphous Al₂O₃, at its (000-1) face, is 0.56 eV (28%) under one laboratory's measurement. This stack's HSE06 barrier for electrons from GaN into amorphous Al₂O₃, at its (0001) face, is 0.40 eV (18%) under one laboratory's measurement. A 4×4 k-mesh moved r²SCAN's formation energies of seven defects by up to 0.03 eV (about 1%) in a stack on Si that is 12 Å wide, and a Si vacancy's by 0.18 eV (about 5%) in one of 11 Å. The search for forms had one round unless the method says two, and it can miss a lower one, above all in a glass. After one round, a harder search put some charge over 0.1 eV lower in r²SCAN in 18 of 70 random defects, by 0.55 eV on average (19% of those formation energies) and up to 1.3. After two, a third round did so in 8 of 50 others, by 0.47 eV on average (23% of those formation energies) and up to 1.0. A state with fewer than two unpaired electrons had our DFT code's light search for lower electronic states, and its standard one lowered none of 180 such states. In 139 defects, VASP's r²SCAN levels on the same structures differed by 0.02 eV on average (0.8% of the first layer's HSE06 gap). In 73 cases drawn at random, a wider search from another seed found a passivated form over 0.1 eV lower in r²SCAN for 21, by up to 3.44 eV (74% of its binding energy). In 69 cases, VASP's r²SCAN binding energy on the same structures differed by 0.03 eV on average (0.5%).", "notes": ["In HSE06's charge +2 and 0 the passivant isn't bonded to O286, as it is in the rest. A level between the two sorts moves the passivant, which may have a barrier.", "The lone interstitial: In HSE06's charge +1 it brings the new bonds N14–Ga59 and N74–H286. In HSE06's charge −1 it brings the new bonds Ga46–H286, Ga48–H286 and Ga58–H286.", "Bare: None of the other charges that were tried gave HSE06 a deep level in that range. This cell can't show a shallow level.", "With the passivant: In charge +2 it lies 2.6 Å into the GaN from interface 1, the Ga face, (0001), of GaN under Al₂O₃.", "With the passivant: At a level outside the gap of GaN, one of the two charges would in time give its carrier to those bands. It stays at the defect here, since this thin cell's gap is wider or its own atoms hold it."], "conventions": "Edges, levels and orbitals count from each functional's own valence edge of GaN, where that layer comes nearest to the bare defect, though a lone interstitial inside that layer counts from the edge at its own place. A built-in field makes that edge vary with depth, which moves any energy that changes the charge. A binding energy is what it takes to remove the passivant, and a reaction energy is negative where passivation gives energy off. An energy at an edge or at mid-gap has the Fermi level there in GaN, and each defect in its lowest held charge. Atoms keep their numbers in the clean stack, added ones follow those, and z runs across the layers. Each near atom is at its periodic image nearest the defect, so a bond may cross the cell's edge. An IAO charge is an atom's charge in our DFT code's intrinsic atomic orbitals.", "band_edges_eV": {"HSE06": {"GaN": {"valence": 0.0, "conduction": 3.21}, "amorphous Al₂O₃": {"valence": -0.39, "conduction": 5.05}}, "HISS": {"GaN": {"valence": 0.0, "conduction": 4.06}, "amorphous Al₂O₃": {"valence": -0.64, "conduction": 5.87}}, "TASK": {"GaN": {"valence": 0.0, "conduction": 3.11}, "amorphous Al₂O₃": {"valence": -0.23, "conduction": 5.89}}, "r²SCAN": {"GaN": {"valence": 0.0, "conduction": 2.36}, "amorphous Al₂O₃": {"valence": -0.13, "conduction": 4.25}}, "G₀W₀ from HSE06, in the bulk crystal, on HSE06's scale, with no like correction to the defect's levels": {"known_error": "G₀W₀'s edges aren't shown to be better than the hybrids'. It has no vertex terms or vibrations, its gap of Si is 1.41 eV, or 26% over the 1.12 measured at room temperature, and a start from r²SCAN made seven crystals' gaps 6 to 15% narrower.", "GaN": {"valence": -0.8, "conduction": 3.11}}}, "binding_energy_eV": {"against a free H atom": {"with both in charge +1": {"HSE06": -0.47, "HISS": -0.54, "r²SCAN": -0.35}, "at the valence edge": {"HSE06": 3.47, "HISS": 3.91, "r²SCAN": 2.91}, "at mid-gap": {"HSE06": 1.86, "HISS": 1.89, "r²SCAN": 1.73}, "at the conduction edge": {"HSE06": 1.63, "HISS": 1.97, "r²SCAN": 1.47}}, "against interstitial H, as found at one place 5.1 Å into the GaN": {"at the conduction edge, where HSE06 gives that the charge −1": {"HSE06": 1.1, "r²SCAN": 1.08}}}, "reaction_energy_at_mid-gap_eV": {"exchanging atoms with H₂ molecules": {"HSE06": 0.4, "HISS": 0.38, "r²SCAN": 0.6}}, "effect on the gap of GaN": {"bare, it has the charge +1 across the gap, as a fixed charge or an ionised donor; with the passivant, it has a deep level in the gap": ["HSE06", "HISS", "TASK", "r²SCAN"]}, "lowest_held_charges_as_the_Fermi_level_rises_through_that_gap": {"bare": {"HSE06": ["+1"], "HISS": ["+1"], "TASK": ["+1"], "r²SCAN": ["+1"]}, "passivated": {"HSE06": ["+2", "0"], "HISS": ["+2", "0"], "TASK": ["+2", "0"], "r²SCAN": ["+2", "0"]}}, "charge_transition_levels_eV": {"bare": "No deep level was found.", "passivated": {"+2/+1, which are never the lowest together in HSE06": {"HSE06": 3.93, "HISS": 4.45, "TASK": 3.62, "r²SCAN": 3.26}, "+2/0": {"HSE06": 2.52, "HISS": 3.0, "TASK": 2.03, "r²SCAN": 1.9}, "+1/0, which are never the lowest together in HSE06": {"HSE06": 1.11, "HISS": 1.55, "TASK": 0.43, "r²SCAN": 0.55}}}, "agreement_of_the_functionals": {"spread_of_the_binding_energy_at_mid-gap": "0.16 eV, or 9% of HSE06's binding energy", "all_give_the_reaction_with_the_elements_one_sign": true}, "bare_at_mid-gap_in_HSE06": [{"charge": "+1", "net_spin_moment_mu_B": 0, "atoms": [{"atom": "O286", "bonds_angstrom": {"Ga108": 2.034, "Ga109": 2.034, "Ga118": 2.057, "Ga78": 2.07}, "bond_angles_degrees": [107.3, 108.5, 108.7, 110.2, 110.7, 111.4], "iao_charge": -0.7}], "new_bonds_angstrom": {"Ga78–O286": 2.07, "Ga108–O286": 2.03, "Ga109–O286": 2.03, "Ga118–O286": 2.06}, "largest_move_of_a_host_atom_angstrom": {"within 5 Å": 0.1, "beyond": 0.05}, "included_correction_for_periodic_images_eV": 0.11}], "passivated_in_HSE06": [{"charge": "+2", "net_spin_moment_mu_B": 0, "atoms": [{"atom": "O286", "bonds_angstrom": {"Ga109": 2.026, "Ga118": 2.038, "Ga108": 2.044, "Ga78": 2.117}, "bond_angles_degrees": [106.9, 107.2, 108.6, 110.9, 111.0, 112.1], "iao_charge": -0.7}, {"atom": "H287", "bonds_angstrom": {"N121": 1.008}, "iao_charge": 0.26}, {"atom": "N121", "bonds_angstrom": {"H287": 1.008, "Ga148": 1.94, "Ga136": 1.993, "Ga106": 2.005}, "bond_angles_degrees": [99.9, 106.6, 108.3, 108.4, 114.7, 117.3], "iao_charge": -0.79, "iao_charge_in_the_clean_stack": -0.85}, {"atom": "Ga137", "bonds_angstrom": {"O152": 1.834, "N122": 1.938, "O155": 1.956, "N123": 1.97}, "bond_angles_degrees": [88.5, 98.1, 106.6, 110.4, 119.0, 132.8], "iao_charge": 0.98, "iao_charge_in_the_clean_stack": 0.94}], "new_bonds_angstrom": {"Ga78–O286": 2.12, "Ga108–O286": 2.04, "Ga109–O286": 2.03, "Ga118–O286": 2.04, "N121–H287": 1.01, "Ga137–O155": 1.96}, "broken_bonds_angstrom": {"N121–Ga137": 3.11}, "largest_move_of_a_host_atom_angstrom": {"within 5 Å": 1.01, "beyond": 0.19}, "included_correction_for_periodic_images_eV": 0.39, "near_atoms_angstrom": {"O286": [0.22, 0.67, -0.49], "Ga118": [-1.66, 0.15, 0.11], "Ga108": [1.62, -0.67, 0.14], "N133": [-1.59, 0.16, 2.06], "N103": [-1.98, -1.61, -0.57], "N92": [1.05, -2.36, -0.53], "Ga109": [0.68, 2.55, 0.12], "Ga138": [0.23, 0.62, 2.56], "Ga78": [0.2, 0.68, -2.61], "N123": [1.67, -0.58, 2.1], "Ga106": [-0.71, -2.92, 0.08], "N96": [3.27, -0.04, -0.61], "H287": [0.09, -2.73, 2.33], "Ga148": [-2.07, -1.62, 2.67], "N121": [-0.85, -3.01, 2.08], "N94": [-0.67, 3.72, -0.55], "N97": [2.4, 3.0, -0.59], "N64": [0.63, 2.47, -3.13], "Ga137": [1.91, -2.17, 3.25], "N122": [2.42, -3.62, 2.07], "O152": [0.79, -2.08, 4.7], "Ga136": [-1.12, -4.84, 2.81], "O155": [3.6, -2.41, 4.2]}}, {"charge": "+1", "net_spin_moment_mu_B": 1, "atoms": [{"atom": "O286", "bonds_angstrom": {"H287": 1.047, "Ga108": 2.018, "Ga109": 2.025, "Ga78": 2.031}, "bond_angles_degrees": [94.8, 95.3, 100.4, 117.8, 118.9, 119.1], "iao_charge": -0.65}, {"atom": "H287", "bonds_angstrom": {"O286": 1.047, "Ga118": 1.834}, "bond_angles_degrees": [176.5], "iao_charge": 0.24}, {"atom": "Ga118", "bonds_angstrom": {"H287": 1.834, "N104": 1.914, "N103": 1.928, "N133": 1.934}, "bond_angles_degrees": [99.3, 100.5, 104.2, 115.6, 116.0, 117.1], "iao_charge": 0.61, "iao_charge_in_the_clean_stack": 0.85}], "new_bonds_angstrom": {"Ga78–O286": 2.03, "Ga108–O286": 2.02, "Ga109–O286": 2.03, "Ga118–H287": 1.83, "O286–H287": 1.05}, "largest_move_of_a_host_atom_angstrom": {"within 5 Å": 0.36, "beyond": 0.07}, "hirshfeld_spins": {"Ga118": 0.28, "O286": 0.18, "H287": 0.12, "N133": 0.07}, "hyperfine_couplings_MHz": [{"atom": "Ga118", "isotope": "Ga-69", "isotropic": 986.7, "principal_values": [881.6, 882.0, 1196.6]}, {"atom": "O286", "isotope": "O-17", "isotropic": -188.4, "principal_values": [-247.9, -158.8, -158.7]}, {"atom": "H287", "isotope": "H-1", "isotropic": 35.1, "principal_values": [-3.6, -3.4, 112.3]}, {"atom": "N133", "isotope": "N-14", "isotropic": 27.4, "principal_values": [23.6, 23.7, 34.9]}], "localised_orbitals": [{"eV": 1.23, "spin": "up", "filling": 1.0, "share_on_the_near_atoms": 0.87, "largest_shares": {"H287": 0.28, "Ga118": 0.16, "O286": 0.14, "N133": 0.08}}, {"eV": 3.09, "spin": "down", "filling": 0.0, "share_on_the_near_atoms": 0.73, "largest_shares": {"H287": 0.21, "Ga118": 0.12, "O286": 0.1, "N133": 0.06}}], "included_correction_for_periodic_images_eV": 0.11}, {"charge": "0", "net_spin_moment_mu_B": 0, "atoms": [{"atom": "O286", "bonds_angstrom": {"Ga109": 1.933, "Ga78": 1.938, "Ga108": 2.079, "Ga118": 2.209}, "bond_angles_degrees": [94.3, 109.9, 110.1, 111.0, 111.5, 117.7], "iao_charge": -0.73}, {"atom": "H287", "bonds_angstrom": {"Ga118": 1.723, "Ga108": 1.808}, "bond_angles_degrees": [126.0], "iao_charge": -0.22}], "new_bonds_angstrom": {"Ga78–O286": 1.94, "Ga108–O286": 2.08, "Ga108–H287": 1.81, "Ga109–O286": 1.93, "Ga118–O286": 2.21, "Ga118–H287": 1.72}, "largest_move_of_a_host_atom_angstrom": {"within 5 Å": 0.15, "beyond": 0.06}, "localised_orbitals": [{"eV": 0.36, "spin": "both", "filling": 1.0, "share_on_the_near_atoms": 0.79, "largest_shares": {"H287": 0.31, "N103": 0.1, "N133": 0.08, "N123": 0.07}}], "included_correction_for_periodic_images_eV": 0.0}], "hydrogen's_vibrations_in_r²SCAN": {"charge": "+2", "stretches_with_only_that_bond's_atoms_moving_per_cm": [{"bond": "N121–H287", "length_angstrom": 1.011, "with_H": {"harmonic": 3545, "anharmonic_fundamental": 3399}, "with_D": {"harmonic": 2590, "anharmonic_fundamental": 2511}}], "harmonic_modes_of_its_H_with_all_other_atoms_held_per_cm": [730, 791, 3442], "their_zero_point_energy_eV": {"H": 0.308, "D": 0.218}}, "higher_forms_with_the_passivant": {"charge +2": {"r²SCAN": [{"eV_higher": 0.79, "net_spin_moment_mu_B": 0, "new_bonds_angstrom": {"Ga78–O286": 2.08, "Ga108–O286": 1.98, "Ga109–O286": 2.03, "Ga118–O286": 2.07, "N123–H287": 1.01, "Ga137–H287": 1.95}, "broken_bonds_angstrom": {"N123–Ga137": 2.9}}, {"eV_higher": 0.97, "net_spin_moment_mu_B": 0, "new_bonds_angstrom": {"Ga78–O286": 2.09, "N103–H287": 1.03, "Ga108–O286": 2.05, "Ga109–O286": 2.04, "Ga118–O286": 2.04}}, {"eV_higher": 1.01, "net_spin_moment_mu_B": 0, "new_bonds_angstrom": {"Ga78–O286": 2.1, "Ga108–O286": 2.03, "Ga109–O286": 2.03, "Ga118–O286": 2.05, "N121–H287": 1.03}, "broken_bonds_angstrom": {"N121–Ga136": 2.64}}, {"eV_higher": 1.1, "net_spin_moment_mu_B": 0, "new_bonds_angstrom": {"Ga78–O286": 2.09, "N94–H287": 1.01, "Ga108–O286": 2.03, "Ga109–O286": 2.01, "Ga110–H287": 1.87, "Ga118–O286": 2.07}, "broken_bonds_angstrom": {"N94–Ga110": 2.76}}, {"eV_higher": 1.13, "net_spin_moment_mu_B": 0, "new_bonds_angstrom": {"Ga78–O286": 2.09, "N103–H287": 1.01, "Ga108–O286": 2.03, "Ga109–O286": 2.04, "Ga115–H287": 1.86, "Ga118–O286": 2.02}, "broken_bonds_angstrom": {"N103–Ga115": 2.8}}, {"eV_higher": 1.16, "net_spin_moment_mu_B": 0, "new_bonds_angstrom": {"N73–H287": 1.02, "Ga78–O286": 2.03, "Ga88–H287": 1.86, "Ga108–O286": 2.05, "Ga109–O286": 2.06, "Ga118–O286": 2.05}, "broken_bonds_angstrom": {"N73–Ga88": 2.68}}, {"eV_higher": 1.74, "net_spin_moment_mu_B": 0, "new_bonds_angstrom": {"Ga78–O286": 2.14, "Ga108–O286": 2.06, "Ga109–O286": 2.18, "O286–H287": 0.98}}]}, "charge +1": {"HSE06": [{"eV_higher": 0.14, "net_spin_moment_mu_B": 1, "new_bonds_angstrom": {"Ga78–O286": 2.05, "Ga108–O286": 2.05, "Ga109–O286": 2.02, "Ga118–O286": 2.08}}], "r²SCAN": [{"eV_higher": 0.03, "net_spin_moment_mu_B": 1, "new_bonds_angstrom": {"Ga78–H287": 1.77, "Ga108–O286": 2.04, "Ga109–O286": 2.03, "Ga118–O286": 2.04, "O286–H287": 1.1}}, {"eV_higher": 0.09, "net_spin_moment_mu_B": 1, "new_bonds_angstrom": {"Ga78–O286": 2.04, "Ga108–O286": 2.06, "Ga109–O286": 2.01, "Ga118–O286": 2.09}}, {"eV_higher": 0.17, "net_spin_moment_mu_B": 1, "new_bonds_angstrom": {"Ga78–O286": 2.13, "Ga108–O286": 2.04, "Ga109–O286": 1.99, "Ga118–O286": 2.06}}]}, "charge 0": {"HSE06": [{"eV_higher": 0.1, "net_spin_moment_mu_B": 0, "new_bonds_angstrom": {"Ga78–H287": 1.55, "Ga108–O286": 1.97, "Ga109–O286": 1.95, "Ga118–O286": 1.9, "Ga138–O286": 2.19}}], "r²SCAN": [{"eV_higher": 0.13, "net_spin_moment_mu_B": 0, "new_bonds_angstrom": {"Ga78–H287": 1.54, "Ga108–O286": 1.97, "Ga109–O286": 1.95, "Ga118–O286": 1.9, "Ga138–O286": 2.17}}, {"eV_higher": 0.17, "net_spin_moment_mu_B": 0, "new_bonds_angstrom": {"Ga78–H287": 1.53, "Ga108–O286": 1.98, "Ga109–O286": 1.9, "Ga118–O286": 1.94, "Ga138–O286": 2.16}}, {"eV_higher": 2.37, "net_spin_moment_mu_B": 0, "new_bonds_angstrom": {"Ga78–O286": 2.05, "N92–H287": 1.05, "Ga106–H287": 1.78, "Ga108–O286": 2.02, "Ga109–O286": 2.04, "Ga118–O286": 2.09, "O155–Al213": 2.2, "Al178–O217": 2.26}, "broken_bonds_angstrom": {"N92–Ga106": 2.82}}]}}, "run_times": ["r²SCAN relaxation in our DFT code, 31 runs (285 to 286 atoms): 75 to 786 s each on 16 vCPUs (AMD EPYC, AMD EPYC 9755, AMD EPYC 9R45, Intel Xeon, Intel Xeon 6975P-C).", "search of the defect's forms with the learned potential PET-MAD, 6 runs (285 to 286 atoms): 197 to 578 s each on 16 vCPUs (AMD EPYC, Intel Xeon).", "r²SCAN single point with a search for lower states in our DFT code, 4 runs (285 to 286 atoms): 141 to 457 s each on 16 vCPUs (AMD EPYC, AMD EPYC 9755, Intel Xeon).", "r²SCAN rough single points on the proposed forms in our DFT code, 19 runs (285 to 286 atoms): 95 to 322 s each on 16 vCPUs (AMD EPYC, AMD EPYC 9755, Intel Xeon, Intel Xeon 6975P-C, Intel Xeon Platinum 8259CL).", "r²SCAN relaxation in our DFT code, 38 runs (285 to 286 atoms): 11 to 34 s each on one H100.", "relaxations with a learned potential, and not DFT, 15 runs (285 to 286 atoms): 4 to 17 s each on one shared H100.", "r²SCAN single point with a search for lower states in our DFT code, 5 runs (285 to 286 atoms): 12 to 21 s each on one H100.", "HSE06 relaxation in our DFT code, 4 runs (285 to 286 atoms): 310 to 690 s each on 16 vCPUs (AMD EPYC, Intel Xeon).", "HSE06 single point with a search for lower states in our DFT code, 4 runs (285 to 286 atoms): 611 to 1,440 s each on 32 vCPUs (AMD EPYC, Intel Xeon).", "HSE06 relaxation in our DFT code, 10 runs (285 to 286 atoms): 14 to 32 s each on one H100.", "HSE06 single point with a search for lower states in our DFT code, 4 runs (285 to 286 atoms): 39 to 77 s each on one H100.", "HISS single point with a search for lower states in our DFT code, 4 runs (285 to 286 atoms): 54 to 89 s each on one H100.", "HISS single point with a search for lower states in our DFT code (285 atoms): 607 s on 32 vCPUs (AMD EPYC).", "TASK single point with a search for lower states in our DFT code, 4 runs (285 to 286 atoms): 13 to 23 s each on one H100.", "TASK single point with a search for lower states in our DFT code (285 atoms): 132 s on 16 vCPUs (AMD EPYC).", "r²SCAN displacements of hydrogen in our DFT code (286 atoms): 474 s on 16 vCPUs (AMD EPYC).", "HSE06 relaxation in our DFT code (286 atoms): 382 s on 32 vCPUs (AMD EPYC)."]}